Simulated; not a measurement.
{"material": "amorphous Si₀.₉Al₀.₁O₁.₉₅ on GaN", "family": "amorphous insulators on GaN and silicon carbide", "design": {"channel": "GaN", "host": "Si", "guest": "Al", "share": 0.1, "nitrogen": 0}, "what": "one periodic stack of amorphous Si₀.₉Al₀.₁O₁.₉₅ and GaN(0001), with two interfaces", "formula": "Al4Ga120H18N120O89Si37", "method": "Quenched from the melt with the learned potential PET-MAD, and partly relaxed in r²SCAN with the channel's inner planes held. The barriers use this stack's line-up, HSE06 edges for the channel, and dielectric-dependent PBE0 edges for the vibrating glass. The channel is two mirrored halves, whose backs are capped with hydrogen and face each other across a gap.", "check_against_measurements": {"summary": "Barriers for holes were compared with 18 photoemission values from three groups, mostly of simple oxides on GaN. A change of insulator within one group's values was 0.63 eV off, against 1.03 eV for predicting no change, but among the metal oxides alone it was hardly better than predicting no change. Barriers for electrons failed the same check (1.6 eV off, no better than no change), and oxynitrides, the interface's own dipole and the other properties are unchecked.", "properties": {"barrier for holes": {"bar": "missed, with an error in a change of 0.63 eV, where 0.5 was allowed and predicting no change gives 1.03", "least_change_taken_as_resolved": "0.65 eV"}}, "failed": {"barrier for electrons": "an error in a change of 1.63 eV, against a bar of 0.50 and 1.60 for predicting no change"}}, "caveats": ["The hybrid's gaps of these glasses can miss those of real films by about 2 eV either way. Silica's is 9.9 eV against a measured 8.9 (Afanas'ev and Stesmans, 2000), and MgO's barriers on GaN are 2.3 eV for holes and 0.1 for electrons, against a measured 1.2 and 2.8 (Supardan and colleagues, 2019)."], "caution": "Some of these results are doubtful; see the notes after them.", "against_photoemission": "This very pair wasn't compared. In the check's SiO₂ on GaN, the barrier for holes is within 0.1 eV of the median of 2 series of measurements (whose values span 1.2 eV). This design may miss by another amount.", "quench_ps": 13.8, "barriers_ev": {"electrons": 5.128, "holes": 1.036}, "r2scan_gap_at_one_k_point_ev": 0.383, "largest_force_left_ev_angstrom": 0.076, "structure_from_learned_potential": {"lattice_angstrom": [[9.567, 5.524, 0.0], [-9.567, 5.524, 0.0], [0.0, 0.0, 46.924]], "sites_fractional": [["Ga", 0.994, 0.5052, 0.5989], ["Ga", 0.1656, 0.8371, 0.5978], ["Ga", 0.0008, 0.0079, 0.6007], ["Ga", 0.1527, 0.3347, 0.598], ["Ga", 0.3313, 0.665, 0.5921], ["Ga", 0.3303, 0.168, 0.5971], ["Ga", 0.4925, 0.4975, 0.5968], ["Ga", 0.6672, 0.8335, 0.5974], ["Ga", 0.5011, 0.0041, 0.6032], ["Ga", 0.6649, 0.3403, 0.5967], ["Ga", 0.8364, 0.6788, 0.5996], ["Ga", 0.8391, 0.1697, 0.5934], ["N", 0.1653, 0.6693, 0.5856], ["N", 0.3366, 0.0011, 0.5851], ["N", 0.1654, 0.1745, 0.5845], ["N", 0.3323, 0.5005, 0.5826], ["N", 0.4984, 0.8369, 0.5858], ["N", 0.4976, 0.3338, 0.5844], ["N", 0.6613, 0.662, 0.5846], ["N", 0.8324, 0.9962, 0.5829], ["N", 0.6657, 0.1703, 0.5863], ["N", 0.8287, 0.507, 0.5845], ["N", 0.0031, 0.8406, 0.5841], ["N", 0.9984, 0.3476, 0.5819], ["Ga", 0.1647, 0.6668, 0.5423], ["Ga", 0.3343, 0.9997, 0.5433], ["Ga", 0.1655, 0.1671, 0.543], ["Ga", 0.3333, 0.4988, 0.5414], ["Ga", 0.5016, 0.8359, 0.5428], ["Ga", 0.4995, 0.3332, 0.5422], ["Ga", 0.6666, 0.6658, 0.5429], ["Ga", 0.8343, 0.9985, 0.542], ["Ga", 0.6654, 0.1664, 0.5431], ["Ga", 0.833, 0.5015, 0.5428], ["Ga", 0.0001, 0.8348, 0.543], ["Ga", 0.001, 0.3362, 0.5415], ["N", 0.0, 0.5, 0.5289], ["N", 0.1667, 0.8333, 0.5289], ["N", 0.0, 0.0, 0.5289], ["N", 0.1667, 0.3333, 0.5289], ["N", 0.3333, 0.6667, 0.5289], ["N", 0.3333, 0.1667, 0.5289], ["N", 0.5, 0.5, 0.5289], ["N", 0.6667, 0.8333, 0.5289], ["N", 0.5, 0.0, 0.5289], ["N", 0.6667, 0.3333, 0.5289], ["N", 0.8333, 0.6667, 0.5289], ["N", 0.8333, 0.1667, 0.5289], ["Ga", 0.0, 0.5, 0.4872], ["Ga", 0.1667, 0.8333, 0.4872], ["Ga", 0.0, 0.0, 0.4872], ["Ga", 0.1667, 0.3333, 0.4872], ["Ga", 0.3333, 0.6667, 0.4872], ["Ga", 0.3333, 0.1667, 0.4872], ["Ga", 0.5, 0.5, 0.4872], ["Ga", 0.6667, 0.8333, 0.4872], ["Ga", 0.5, 0.0, 0.4872], ["Ga", 0.6667, 0.3333, 0.4872], ["Ga", 0.8333, 0.6667, 0.4872], ["Ga", 0.8333, 0.1667, 0.4872], ["N", 0.1667, 0.6667, 0.4736], ["N", 0.3333, 1.0, 0.4736], ["N", 0.1667, 0.1667, 0.4736], ["N", 0.3333, 0.5, 0.4736], ["N", 0.5, 0.8333, 0.4736], ["N", 0.5, 0.3333, 0.4736], ["N", 0.6667, 0.6667, 0.4736], ["N", 0.8333, 1.0, 0.4736], ["N", 0.6667, 0.1667, 0.4736], ["N", 0.8333, 0.5, 0.4736], ["N", 0.0, 0.8333, 0.4736], ["N", 1.0, 0.3333, 0.4736], ["Ga", 0.1667, 0.6667, 0.4319], ["Ga", 0.3333, 1.0, 0.4319], ["Ga", 0.1667, 0.1667, 0.4319], ["Ga", 0.3333, 0.5, 0.4319], ["Ga", 0.5, 0.8333, 0.4319], ["Ga", 0.5, 0.3333, 0.4319], ["Ga", 0.6667, 0.6667, 0.4319], ["Ga", 0.8333, 1.0, 0.4319], ["Ga", 0.6667, 0.1667, 0.4319], ["Ga", 0.8333, 0.5, 0.4319], ["Ga", 0.0, 0.8333, 0.4319], ["Ga", 1.0, 0.3333, 0.4319], ["N", 0.0, 0.5, 0.4183], ["N", 0.1667, 0.8333, 0.4183], ["N", 0.0, 0.0, 0.4183], ["N", 0.1667, 0.3333, 0.4183], ["N", 0.3333, 0.6667, 0.4183], ["N", 0.3333, 0.1667, 0.4183], ["N", 0.5, 0.5, 0.4183], ["N", 0.6667, 0.8333, 0.4183], ["N", 0.5, 0.0, 0.4183], ["N", 0.6667, 0.3333, 0.4183], ["N", 0.8333, 0.6667, 0.4183], ["N", 0.8333, 0.1667, 0.4183], ["Ga", 0.0, 0.5, 0.3765], ["Ga", 0.1667, 0.8333, 0.3765], ["Ga", 0.0, 0.0, 0.3765], ["Ga", 0.1667, 0.3333, 0.3765], ["Ga", 0.3333, 0.6667, 0.3765], ["Ga", 0.3333, 0.1667, 0.3765], ["Ga", 0.5, 0.5, 0.3765], ["Ga", 0.6667, 0.8333, 0.3765], ["Ga", 0.5, 0.0, 0.3765], ["Ga", 0.6667, 0.3333, 0.3765], ["Ga", 0.8333, 0.6667, 0.3765], ["Ga", 0.8333, 0.1667, 0.3765], ["N", 0.1667, 0.6667, 0.3629], ["N", 0.3333, 1.0, 0.3629], ["N", 0.1667, 0.1667, 0.3629], ["N", 0.3333, 0.5, 0.3629], ["N", 0.5, 0.8333, 0.3629], ["N", 0.5, 0.3333, 0.3629], ["N", 0.6667, 0.6667, 0.3629], ["N", 0.8333, 1.0, 0.3629], ["N", 0.6667, 0.1667, 0.3629], ["N", 0.8333, 0.5, 0.3629], ["N", 0.0, 0.8333, 0.3629], ["N", 1.0, 0.3333, 0.3629], ["H", 0.3333, 1.0, 0.3412], ["H", 0.1667, 0.1667, 0.3412], ["H", 0.3333, 0.5, 0.3412], ["H", 0.5, 0.8333, 0.3412], ["H", 0.6667, 0.6667, 0.3412], ["H", 0.6667, 0.1667, 0.3412], ["H", 0.8333, 0.5, 0.3412], ["H", 0.0, 0.8333, 0.3412], ["H", 1.0, 0.3333, 0.3412], ["Ga", 0.9934, 0.5038, 0.9965], ["Ga", 0.1615, 0.829, 0.999], ["Ga", 0.0009, 0.0008, 0.9991], ["Ga", 0.1644, 0.3333, 0.9989], ["Ga", 0.328, 0.6654, 0.0031], ["Ga", 0.3399, 0.1628, 0.9969], ["Ga", 0.5018, 0.5018, 0.0066], ["Ga", 0.6692, 0.8348, 0.0027], ["Ga", 0.4982, 0.9987, 0.0026], ["Ga", 0.6651, 0.3347, 0.0055], ["Ga", 0.8418, 0.6708, 0.9966], ["Ga", 0.8335, 0.1699, 0.0024], ["N", 0.1666, 0.6647, 0.0146], ["N", 0.331, 0.9975, 0.0139], ["N", 0.1721, 0.1678, 0.0108], ["N", 0.3337, 0.5011, 0.0132], ["N", 0.4984, 0.8281, 0.0142], ["N", 0.4945, 0.3319, 0.0142], ["N", 0.6688, 0.6677, 0.0139], ["N", 0.8353, 0.0035, 0.0143], ["N", 0.6655, 0.1657, 0.0158], ["N", 0.8314, 0.5043, 0.014], ["N", 0.0006, 0.8364, 0.0135], ["N", 0.0008, 0.3364, 0.0134], ["Ga", 0.1656, 0.6665, 0.0557], ["Ga", 0.3319, 0.9994, 0.0552], ["Ga", 0.1676, 0.1664, 0.054], ["Ga", 0.3318, 0.4998, 0.0562], ["Ga", 0.4997, 0.8326, 0.0562], ["Ga", 0.4981, 0.3311, 0.0565], ["Ga", 0.6693, 0.6679, 0.056], ["Ga", 0.835, 0.0013, 0.0559], ["Ga", 0.667, 0.1659, 0.0568], ["Ga", 0.8355, 0.5027, 0.0553], ["Ga", 0.0002, 0.8335, 0.0548], ["Ga", 0.0005, 0.3349, 0.0549], ["N", 0.0, 0.5, 0.069], ["N", 0.1667, 0.8333, 0.069], ["N", 0.0, 0.0, 0.069], ["N", 0.1667, 0.3333, 0.069], ["N", 0.3333, 0.6667, 0.069], ["N", 0.3333, 0.1667, 0.069], ["N", 0.5, 0.5, 0.069], ["N", 0.6667, 0.8333, 0.069], ["N", 0.5, 0.0, 0.069], ["N", 0.6667, 0.3333, 0.069], ["N", 0.8333, 0.6667, 0.069], ["N", 0.8333, 0.1667, 0.069], ["Ga", 0.0, 0.5, 0.1107], ["Ga", 0.1667, 0.8333, 0.1107], ["Ga", 0.0, 0.0, 0.1107], ["Ga", 0.1667, 0.3333, 0.1107], ["Ga", 0.3333, 0.6667, 0.1107], ["Ga", 0.3333, 0.1667, 0.1107], ["Ga", 0.5, 0.5, 0.1107], ["Ga", 0.6667, 0.8333, 0.1107], ["Ga", 0.5, 0.0, 0.1107], ["Ga", 0.6667, 0.3333, 0.1107], ["Ga", 0.8333, 0.6667, 0.1107], ["Ga", 0.8333, 0.1667, 0.1107], ["N", 0.1667, 0.6667, 0.1243], ["N", 0.3333, 1.0, 0.1243], ["N", 0.1667, 0.1667, 0.1243], ["N", 0.3333, 0.5, 0.1243], ["N", 0.5, 0.8333, 0.1243], ["N", 0.5, 0.3333, 0.1243], ["N", 0.6667, 0.6667, 0.1243], ["N", 0.8333, 1.0, 0.1243], ["N", 0.6667, 0.1667, 0.1243], ["N", 0.8333, 0.5, 0.1243], ["N", 0.0, 0.8333, 0.1243], ["N", 1.0, 0.3333, 0.1243], ["Ga", 0.1667, 0.6667, 0.166], ["Ga", 0.3333, 1.0, 0.166], ["Ga", 0.1667, 0.1667, 0.166], ["Ga", 0.3333, 0.5, 0.166], ["Ga", 0.5, 0.8333, 0.166], ["Ga", 0.5, 0.3333, 0.166], ["Ga", 0.6667, 0.6667, 0.166], ["Ga", 0.8333, 1.0, 0.166], ["Ga", 0.6667, 0.1667, 0.166], ["Ga", 0.8333, 0.5, 0.166], ["Ga", 0.0, 0.8333, 0.166], ["Ga", 1.0, 0.3333, 0.166], ["N", 0.0, 0.5, 0.1797], ["N", 0.1667, 0.8333, 0.1797], ["N", 0.0, 0.0, 0.1797], ["N", 0.1667, 0.3333, 0.1797], ["N", 0.3333, 0.6667, 0.1797], ["N", 0.3333, 0.1667, 0.1797], ["N", 0.5, 0.5, 0.1797], ["N", 0.6667, 0.8333, 0.1797], ["N", 0.5, 0.0, 0.1797], ["N", 0.6667, 0.3333, 0.1797], ["N", 0.8333, 0.6667, 0.1797], ["N", 0.8333, 0.1667, 0.1797], ["Ga", 0.0, 0.5, 0.2214], ["Ga", 0.1667, 0.8333, 0.2214], ["Ga", 0.0, 0.0, 0.2214], ["Ga", 0.1667, 0.3333, 0.2214], ["Ga", 0.3333, 0.6667, 0.2214], ["Ga", 0.3333, 0.1667, 0.2214], ["Ga", 0.5, 0.5, 0.2214], ["Ga", 0.6667, 0.8333, 0.2214], ["Ga", 0.5, 0.0, 0.2214], ["Ga", 0.6667, 0.3333, 0.2214], ["Ga", 0.8333, 0.6667, 0.2214], ["Ga", 0.8333, 0.1667, 0.2214], ["N", 0.1667, 0.6667, 0.235], ["N", 0.3333, 1.0, 0.235], ["N", 0.1667, 0.1667, 0.235], ["N", 0.3333, 0.5, 0.235], ["N", 0.5, 0.8333, 0.235], ["N", 0.5, 0.3333, 0.235], ["N", 0.6667, 0.6667, 0.235], ["N", 0.8333, 1.0, 0.235], ["N", 0.6667, 0.1667, 0.235], ["N", 0.8333, 0.5, 0.235], ["N", 0.0, 0.8333, 0.235], ["N", 1.0, 0.3333, 0.235], ["H", 0.3333, 1.0, 0.2568], ["H", 0.1667, 0.1667, 0.2568], ["H", 0.3333, 0.5, 0.2568], ["H", 0.5, 0.8333, 0.2568], ["H", 0.6667, 0.6667, 0.2568], ["H", 0.6667, 0.1667, 0.2568], ["H", 0.8333, 0.5, 0.2568], ["H", 0.0, 0.8333, 0.2568], ["H", 1.0, 0.3333, 0.2568], ["O", 0.4815, 0.7711, 0.8849], ["O", 0.17, 0.4146, 0.8111], ["Si", 0.5961, 0.0019, 0.6704], ["O", 0.9077, 0.3407, 0.8209], ["Si", 0.8307, 0.8494, 0.9472], ["Si", 0.7859, 0.3023, 0.9493], ["O", 0.5205, 0.9757, 0.965], ["O", 0.7848, 0.662, 0.7825], ["O", 0.1556, 0.659, 0.8073], ["O", 0.7969, 0.2872, 0.6465], ["Si", 0.0178, 0.377, 0.7396], ["Si", 0.8527, 0.8493, 0.8801], ["O", 0.8215, 0.4767, 0.6868], ["Si", 0.2187, 0.4798, 0.937], ["Si", 0.8778, 0.2005, 0.6537], ["O", 0.5247, 0.4056, 0.9329], ["Si", 0.1064, 0.8115, 0.8881], ["O", 0.9708, 0.9779, 0.9605], ["O", 0.0279, 0.2715, 0.8693], ["Si", 0.4328, 0.4301, 0.9075], ["O", 0.8608, 0.849, 0.7393], ["O", 0.1715, 0.8626, 0.6379], ["Si", 0.7563, 0.7729, 0.6557], ["O", 0.9359, 0.0049, 0.8671], ["Si", 0.8643, 0.423, 0.8427], ["Si", 0.3448, 0.5771, 0.7464], ["O", 0.6228, 0.1342, 0.7536], ["O", 0.9447, 0.1828, 0.6248], ["O", 0.0207, 0.6611, 0.9716], ["Si", 0.5924, 0.596, 0.8523], ["Si", 0.2951, 0.4295, 0.6564], ["O", 0.1839, 0.365, 0.9613], ["O", 0.3742, 0.7864, 0.8375], ["O", 0.6978, 0.8768, 0.9619], ["O", 0.9766, 0.1517, 0.8183], ["O", 0.4447, 0.158, 0.911], ["O", 0.6496, 0.5967, 0.731], ["Si", 0.5058, 0.9183, 0.8967], ["Al", 0.3288, 0.0023, 0.9316], ["O", 0.5333, 0.0388, 0.8747], ["O", 0.3702, 0.5198, 0.9238], ["O", 0.2278, 0.2901, 0.6761], ["Si", 0.6446, 0.1346, 0.8502], ["O", 0.8563, 0.2746, 0.7249], ["Si", 0.3854, 0.6782, 0.8584], ["O", 0.714, 0.3019, 0.8559], ["O", 0.3537, 0.5715, 0.674], ["O", 0.2716, 0.9344, 0.8138], ["O", 0.8585, 0.7394, 0.6364], ["O", 0.9948, 0.2792, 0.6768], ["O", 0.8618, 0.5537, 0.8281], ["O", 0.7921, 0.7023, 0.9612], ["O", 0.5331, 0.8418, 0.6807], ["O", 0.1789, 0.5096, 0.7571], ["O", 0.8175, 0.8606, 0.6844], ["Si", 0.088, 0.2355, 0.6964], ["Si", 0.516, 0.4422, 0.7251], ["Si", 0.2333, 0.789, 0.828], ["O", 0.7629, 0.089, 0.8526], ["O", 0.9336, 0.41, 0.961], ["O", 0.0129, 0.0748, 0.706], ["Si", 0.9465, 0.5804, 0.7093], ["O", 0.5033, 0.3889, 0.691], ["Al", 0.5686, 0.2476, 0.7682], ["O", 0.4642, 0.6131, 0.8415], ["O", 0.6942, 0.2782, 0.9212], ["O", 0.3717, 0.6946, 0.7226], ["O", 0.3993, 0.1525, 0.9595], ["O", 0.4061, 0.6433, 0.7773], ["Si", 0.7094, 0.1292, 0.7268], ["O", 0.1182, 0.3254, 0.7243], ["O", 0.0575, 0.0254, 0.6383], ["Si", 0.4003, 0.0936, 0.8185], ["O", 0.7542, 0.005, 0.7251], ["O", 0.0371, 0.5153, 0.7202], ["O", 0.7577, 0.051, 0.6632], ["O", 0.2388, 0.5501, 0.8694], ["Al", 0.2378, 0.5721, 0.7931], ["O", 0.7831, 0.1513, 0.9602], ["Si", 0.0844, 0.4311, 0.8788], ["O", 0.6502, 0.983, 0.916], ["Si", 0.3833, 0.7155, 0.689], ["O", 0.6716, 0.8216, 0.6352], ["O", 0.2256, 0.8724, 0.959], ["O", 0.6695, 0.4204, 0.6411], ["Si", 0.0115, 0.3017, 0.8036], ["O", 0.097, 0.4314, 0.9138], ["O", 0.6452, 0.6222, 0.6687], ["Si", 0.1714, 0.8197, 0.673], ["O", 0.212, 0.9807, 0.6812], ["O", 0.1638, 0.783, 0.8595], ["O", 0.2031, 0.9743, 0.9009], ["O", 0.1972, 0.4317, 0.6317], ["O", 0.4388, 0.4399, 0.6389], ["O", 0.3881, 0.4691, 0.733], ["Si", 0.5687, 0.4621, 0.6615], ["O", 0.8112, 0.8545, 0.9138], ["Si", 0.8556, 0.9474, 0.7141], ["Si", 0.9257, 0.1306, 0.8511], ["O", 0.4218, 0.1806, 0.7906], ["O", 0.5452, 0.5138, 0.8829], ["O", 0.7224, 0.7491, 0.8607], ["O", 0.9524, 0.7832, 0.8825], ["O", 0.5486, 0.0913, 0.8223], ["O", 0.9686, 0.2933, 0.7708], ["O", 0.3777, 0.8867, 0.9171], ["O", 0.5151, 0.0102, 0.642], ["O", 0.5211, 0.3222, 0.7414], ["Si", 0.1954, 0.0282, 0.6492], ["O", 0.9634, 0.5443, 0.6359], ["O", 0.6085, 0.0981, 0.6977], ["O", 0.3073, 0.2851, 0.8958], ["O", 0.3355, 0.1519, 0.6357], ["O", 0.363, 0.1448, 0.8482], ["O", 0.276, 0.7622, 0.6764], ["Si", 0.1406, 0.709, 0.9466], ["O", 0.6984, 0.3899, 0.7877], ["O", 0.0927, 0.7062, 0.9145], ["O", 0.6223, 0.5211, 0.8266], ["O", 0.6601, 0.3185, 0.9666], ["O", 0.0317, 0.7182, 0.6893], ["O", 0.8936, 0.6264, 0.7365], ["Al", 0.3247, 0.1462, 0.8831], ["Si", 0.6554, 0.9926, 0.9493], ["Si", 0.5426, 0.2694, 0.936], ["O", 0.973, 0.4782, 0.8698], ["Si", 0.8255, 0.4423, 0.654], ["O", 0.23, 0.6248, 0.9537], ["Si", 0.7948, 0.6854, 0.748], ["Si", 0.741, 0.5298, 0.8043]]}, "structure_after_r2scan": {"lattice_angstrom": [[9.567, 5.524, 0.0], [-9.567, 5.524, 0.0], [0.0, 0.0, 46.924]], "sites_fractional": [["Ga", 0.9932, 0.5044, 0.5982], ["Ga", 0.1693, 0.8351, 0.597], ["Ga", 0.9962, 0.998, 0.6054], ["Ga", 0.1537, 0.328, 0.5998], ["Ga", 0.3323, 0.6621, 0.5928], ["Ga", 0.3315, 0.1653, 0.5976], ["Ga", 0.4944, 0.4958, 0.5967], ["Ga", 0.6615, 0.8272, 0.5988], ["Ga", 0.5022, 0.0025, 0.6023], ["Ga", 0.6652, 0.3372, 0.5975], ["Ga", 0.8391, 0.6853, 0.5979], ["Ga", 0.8417, 0.1664, 0.594], ["N", 0.1661, 0.666, 0.5851], ["N", 0.3386, 0.9996, 0.5845], ["N", 0.1653, 0.1686, 0.5854], ["N", 0.3324, 0.4974, 0.5831], ["N", 0.4971, 0.8345, 0.5853], ["N", 0.4988, 0.3319, 0.5843], ["N", 0.6612, 0.6605, 0.584], ["N", 0.8273, 0.9897, 0.5839], ["N", 0.669, 0.1695, 0.5862], ["N", 0.8275, 0.5072, 0.5845], ["N", 0.0094, 0.8403, 0.5835], ["N", 0.0003, 0.3452, 0.5828], ["Ga", 0.1653, 0.6667, 0.5424], ["Ga", 0.3345, 1.0, 0.5432], ["Ga", 0.1651, 0.166, 0.5441], ["Ga", 0.333, 0.4982, 0.5419], ["Ga", 0.5015, 0.8355, 0.5431], ["Ga", 0.4995, 0.3328, 0.5426], ["Ga", 0.6662, 0.6659, 0.5428], ["Ga", 0.8338, 0.9971, 0.5431], ["Ga", 0.6661, 0.1664, 0.5434], ["Ga", 0.8323, 0.5015, 0.5429], ["Ga", 0.0014, 0.8357, 0.5429], ["Ga", 0.0015, 0.3359, 0.5421], ["N", 0.0, 0.5, 0.5289], ["N", 0.1667, 0.8333, 0.5289], ["N", 0.0, 0.0, 0.5289], ["N", 0.1667, 0.3333, 0.5289], ["N", 0.3333, 0.6667, 0.5289], ["N", 0.3333, 0.1667, 0.5289], ["N", 0.5, 0.5, 0.5289], ["N", 0.6667, 0.8333, 0.5289], ["N", 0.5, 0.0, 0.5289], ["N", 0.6667, 0.3333, 0.5289], ["N", 0.8333, 0.6667, 0.5289], ["N", 0.8333, 0.1667, 0.5289], ["Ga", 0.0, 0.5, 0.4872], ["Ga", 0.1667, 0.8333, 0.4872], ["Ga", 0.0, 0.0, 0.4872], ["Ga", 0.1667, 0.3333, 0.4872], ["Ga", 0.3333, 0.6667, 0.4872], ["Ga", 0.3333, 0.1667, 0.4872], ["Ga", 0.5, 0.5, 0.4872], ["Ga", 0.6667, 0.8333, 0.4872], ["Ga", 0.5, 0.0, 0.4872], ["Ga", 0.6667, 0.3333, 0.4872], ["Ga", 0.8333, 0.6667, 0.4872], ["Ga", 0.8333, 0.1667, 0.4872], ["N", 0.1667, 0.6667, 0.4736], ["N", 0.3333, 1.0, 0.4736], ["N", 0.1667, 0.1667, 0.4736], ["N", 0.3333, 0.5, 0.4736], ["N", 0.5, 0.8333, 0.4736], ["N", 0.5, 0.3333, 0.4736], ["N", 0.6667, 0.6667, 0.4736], ["N", 0.8333, 1.0, 0.4736], ["N", 0.6667, 0.1667, 0.4736], ["N", 0.8333, 0.5, 0.4736], ["N", 0.0, 0.8333, 0.4736], ["N", 1.0, 0.3333, 0.4736], ["Ga", 0.1667, 0.6667, 0.4319], ["Ga", 0.3333, 1.0, 0.4319], ["Ga", 0.1667, 0.1667, 0.4319], ["Ga", 0.3333, 0.5, 0.4319], ["Ga", 0.5, 0.8333, 0.4319], ["Ga", 0.5, 0.3333, 0.4319], ["Ga", 0.6667, 0.6667, 0.4319], ["Ga", 0.8333, 1.0, 0.4319], ["Ga", 0.6667, 0.1667, 0.4319], ["Ga", 0.8333, 0.5, 0.4319], ["Ga", 0.0, 0.8333, 0.4319], ["Ga", 1.0, 0.3333, 0.4319], ["N", 0.0, 0.5, 0.4183], ["N", 0.1667, 0.8333, 0.4183], ["N", 0.0, 0.0, 0.4183], ["N", 0.1667, 0.3333, 0.4183], ["N", 0.3333, 0.6667, 0.4183], ["N", 0.3333, 0.1667, 0.4183], ["N", 0.5, 0.5, 0.4183], ["N", 0.6667, 0.8333, 0.4183], ["N", 0.5, 0.0, 0.4183], ["N", 0.6667, 0.3333, 0.4183], ["N", 0.8333, 0.6667, 0.4183], ["N", 0.8333, 0.1667, 0.4183], ["Ga", 0.0, 0.5, 0.3765], ["Ga", 0.1667, 0.8333, 0.3765], ["Ga", 0.0, 0.0, 0.3765], ["Ga", 0.1667, 0.3333, 0.3765], ["Ga", 0.3333, 0.6667, 0.3765], ["Ga", 0.3333, 0.1667, 0.3765], ["Ga", 0.5, 0.5, 0.3765], ["Ga", 0.6667, 0.8333, 0.3765], ["Ga", 0.5, 0.0, 0.3765], ["Ga", 0.6667, 0.3333, 0.3765], ["Ga", 0.8333, 0.6667, 0.3765], ["Ga", 0.8333, 0.1667, 0.3765], ["N", 0.1667, 0.6667, 0.3629], ["N", 0.3333, 1.0, 0.3629], ["N", 0.1667, 0.1667, 0.3629], ["N", 0.3333, 0.5, 0.3629], ["N", 0.5, 0.8333, 0.3629], ["N", 0.5, 0.3333, 0.3629], ["N", 0.6667, 0.6667, 0.3629], ["N", 0.8333, 1.0, 0.3629], ["N", 0.6667, 0.1667, 0.3629], ["N", 0.8333, 0.5, 0.3629], ["N", 0.0, 0.8333, 0.3629], ["N", 1.0, 0.3333, 0.3629], ["H", 0.3333, 1.0, 0.3412], ["H", 0.1667, 0.1667, 0.3412], ["H", 0.3333, 0.5, 0.3412], ["H", 0.5, 0.8333, 0.3412], ["H", 0.6667, 0.6667, 0.3412], ["H", 0.6667, 0.1667, 0.3412], ["H", 0.8333, 0.5, 0.3412], ["H", 0.0, 0.8333, 0.3412], ["H", 1.0, 0.3333, 0.3412], ["Ga", 0.9966, 0.504, 0.9961], ["Ga", 0.164, 0.8267, 0.9982], ["Ga", 0.0021, 0.9982, 0.9984], ["Ga", 0.167, 0.3316, 0.9986], ["Ga", 0.3281, 0.663, 0.0008], ["Ga", 0.3426, 0.1613, 0.996], ["Ga", 0.5036, 0.5011, 0.0058], ["Ga", 0.6699, 0.8335, 0.0022], ["Ga", 0.5006, 0.998, 0.0016], ["Ga", 0.6678, 0.3334, 0.0049], ["Ga", 0.8427, 0.6691, 0.9966], ["Ga", 0.8363, 0.1689, 0.002], ["N", 0.1692, 0.6637, 0.0146], ["N", 0.3336, 0.9966, 0.0135], ["N", 0.1736, 0.1654, 0.0106], ["N", 0.3354, 0.5004, 0.0131], ["N", 0.4988, 0.8264, 0.0136], ["N", 0.4973, 0.3313, 0.0138], ["N", 0.6702, 0.6673, 0.0139], ["N", 0.8367, 0.002, 0.0141], ["N", 0.6681, 0.1646, 0.0156], ["N", 0.8338, 0.5033, 0.0138], ["N", 0.0031, 0.8344, 0.0132], ["N", 0.0035, 0.335, 0.0133], ["Ga", 0.1663, 0.6665, 0.0553], ["Ga", 0.3322, 0.9992, 0.0548], ["Ga", 0.1677, 0.1659, 0.0537], ["Ga", 0.332, 0.5003, 0.0558], ["Ga", 0.4991, 0.832, 0.0555], ["Ga", 0.4982, 0.331, 0.0561], ["Ga", 0.6692, 0.6678, 0.0558], ["Ga", 0.8351, 0.0012, 0.0556], ["Ga", 0.667, 0.1655, 0.0564], ["Ga", 0.8357, 0.5027, 0.055], ["Ga", 0.0007, 0.8333, 0.0545], ["Ga", 0.0007, 0.3347, 0.0547], ["N", 0.0, 0.5, 0.069], ["N", 0.1667, 0.8333, 0.069], ["N", 0.0, 0.0, 0.069], ["N", 0.1667, 0.3333, 0.069], ["N", 0.3333, 0.6667, 0.069], ["N", 0.3333, 0.1667, 0.069], ["N", 0.5, 0.5, 0.069], ["N", 0.6667, 0.8333, 0.069], ["N", 0.5, 0.0, 0.069], ["N", 0.6667, 0.3333, 0.069], ["N", 0.8333, 0.6667, 0.069], ["N", 0.8333, 0.1667, 0.069], ["Ga", 0.0, 0.5, 0.1107], ["Ga", 0.1667, 0.8333, 0.1107], ["Ga", 0.0, 0.0, 0.1107], ["Ga", 0.1667, 0.3333, 0.1107], ["Ga", 0.3333, 0.6667, 0.1107], ["Ga", 0.3333, 0.1667, 0.1107], ["Ga", 0.5, 0.5, 0.1107], ["Ga", 0.6667, 0.8333, 0.1107], ["Ga", 0.5, 0.0, 0.1107], ["Ga", 0.6667, 0.3333, 0.1107], ["Ga", 0.8333, 0.6667, 0.1107], ["Ga", 0.8333, 0.1667, 0.1107], ["N", 0.1667, 0.6667, 0.1243], ["N", 0.3333, 1.0, 0.1243], ["N", 0.1667, 0.1667, 0.1243], ["N", 0.3333, 0.5, 0.1243], ["N", 0.5, 0.8333, 0.1243], ["N", 0.5, 0.3333, 0.1243], ["N", 0.6667, 0.6667, 0.1243], ["N", 0.8333, 1.0, 0.1243], ["N", 0.6667, 0.1667, 0.1243], ["N", 0.8333, 0.5, 0.1243], ["N", 0.0, 0.8333, 0.1243], ["N", 1.0, 0.3333, 0.1243], ["Ga", 0.1667, 0.6667, 0.166], ["Ga", 0.3333, 1.0, 0.166], ["Ga", 0.1667, 0.1667, 0.166], ["Ga", 0.3333, 0.5, 0.166], ["Ga", 0.5, 0.8333, 0.166], ["Ga", 0.5, 0.3333, 0.166], ["Ga", 0.6667, 0.6667, 0.166], ["Ga", 0.8333, 1.0, 0.166], ["Ga", 0.6667, 0.1667, 0.166], ["Ga", 0.8333, 0.5, 0.166], ["Ga", 0.0, 0.8333, 0.166], ["Ga", 1.0, 0.3333, 0.166], ["N", 0.0, 0.5, 0.1797], ["N", 0.1667, 0.8333, 0.1797], ["N", 0.0, 0.0, 0.1797], ["N", 0.1667, 0.3333, 0.1797], ["N", 0.3333, 0.6667, 0.1797], ["N", 0.3333, 0.1667, 0.1797], ["N", 0.5, 0.5, 0.1797], ["N", 0.6667, 0.8333, 0.1797], ["N", 0.5, 0.0, 0.1797], ["N", 0.6667, 0.3333, 0.1797], ["N", 0.8333, 0.6667, 0.1797], ["N", 0.8333, 0.1667, 0.1797], ["Ga", 0.0, 0.5, 0.2214], ["Ga", 0.1667, 0.8333, 0.2214], ["Ga", 0.0, 0.0, 0.2214], ["Ga", 0.1667, 0.3333, 0.2214], ["Ga", 0.3333, 0.6667, 0.2214], ["Ga", 0.3333, 0.1667, 0.2214], ["Ga", 0.5, 0.5, 0.2214], ["Ga", 0.6667, 0.8333, 0.2214], ["Ga", 0.5, 0.0, 0.2214], ["Ga", 0.6667, 0.3333, 0.2214], ["Ga", 0.8333, 0.6667, 0.2214], ["Ga", 0.8333, 0.1667, 0.2214], ["N", 0.1667, 0.6667, 0.235], ["N", 0.3333, 1.0, 0.235], ["N", 0.1667, 0.1667, 0.235], ["N", 0.3333, 0.5, 0.235], ["N", 0.5, 0.8333, 0.235], ["N", 0.5, 0.3333, 0.235], ["N", 0.6667, 0.6667, 0.235], ["N", 0.8333, 1.0, 0.235], ["N", 0.6667, 0.1667, 0.235], ["N", 0.8333, 0.5, 0.235], ["N", 0.0, 0.8333, 0.235], ["N", 1.0, 0.3333, 0.235], ["H", 0.3333, 1.0, 0.2568], ["H", 0.1667, 0.1667, 0.2568], ["H", 0.3333, 0.5, 0.2568], ["H", 0.5, 0.8333, 0.2568], ["H", 0.6667, 0.6667, 0.2568], ["H", 0.6667, 0.1667, 0.2568], ["H", 0.8333, 0.5, 0.2568], ["H", 0.0, 0.8333, 0.2568], ["H", 1.0, 0.3333, 0.2568], ["O", 0.495, 0.764, 0.8846], ["O", 0.1783, 0.4083, 0.8114], ["Si", 0.6069, 0.9981, 0.6685], ["O", 0.9149, 0.3271, 0.821], ["Si", 0.8313, 0.8411, 0.9467], ["Si", 0.7948, 0.2993, 0.9489], ["O", 0.5298, 0.9789, 0.9642], ["O", 0.8015, 0.6532, 0.7819], ["O", 0.1651, 0.6539, 0.8067], ["O", 0.8259, 0.2797, 0.6436], ["Si", 0.0298, 0.3667, 0.7396], ["Si", 0.8627, 0.8407, 0.8802], ["O", 0.8323, 0.4579, 0.6862], ["Si", 0.2314, 0.4756, 0.9368], ["Si", 0.8921, 0.1819, 0.6523], ["O", 0.5359, 0.4031, 0.9327], ["Si", 0.1194, 0.8064, 0.888], ["O", 0.9714, 0.9701, 0.9601], ["O", 0.0375, 0.2631, 0.8703], ["Si", 0.445, 0.4259, 0.9069], ["O", 0.8709, 0.8381, 0.7382], ["O", 0.1799, 0.8541, 0.6374], ["Si", 0.7464, 0.7717, 0.6534], ["O", 0.9467, 0.9969, 0.8678], ["Si", 0.8754, 0.413, 0.8427], ["Si", 0.3536, 0.5724, 0.7465], ["O", 0.6253, 0.1246, 0.7506], ["O", 0.9646, 0.1704, 0.6234], ["O", 0.0295, 0.6597, 0.9706], ["Si", 0.606, 0.588, 0.8514], ["Si", 0.3115, 0.4239, 0.6579], ["O", 0.1948, 0.3602, 0.9611], ["O", 0.383, 0.7753, 0.8375], ["O", 0.6999, 0.8711, 0.9614], ["O", 0.9901, 0.1436, 0.819], ["O", 0.4583, 0.1528, 0.9108], ["O", 0.66, 0.5921, 0.7316], ["Si", 0.5168, 0.9107, 0.896], ["Al", 0.3421, 0.997, 0.9311], ["O", 0.5412, 0.029, 0.8738], ["O", 0.3821, 0.5158, 0.9233], ["O", 0.2429, 0.2842, 0.6776], ["Si", 0.6563, 0.1269, 0.85], ["O", 0.8684, 0.2733, 0.7254], ["Si", 0.3986, 0.6694, 0.8581], ["O", 0.7268, 0.2938, 0.8566], ["O", 0.3823, 0.5693, 0.6747], ["O", 0.2876, 0.9284, 0.8137], ["O", 0.8651, 0.8164, 0.628], ["O", 0.9983, 0.2527, 0.6772], ["O", 0.8724, 0.541, 0.8271], ["O", 0.793, 0.6946, 0.961], ["O", 0.5363, 0.8453, 0.6827], ["O", 0.1865, 0.4984, 0.7566], ["O", 0.7934, 0.8362, 0.6845], ["Si", 0.0974, 0.2163, 0.6967], ["Si", 0.5263, 0.4399, 0.7251], ["Si", 0.2446, 0.7821, 0.8278], ["O", 0.7735, 0.0796, 0.8527], ["O", 0.9409, 0.4075, 0.9612], ["O", 0.0186, 0.0506, 0.7029], ["Si", 0.9587, 0.5667, 0.7081], ["O", 0.5261, 0.4095, 0.69], ["Al", 0.5749, 0.2388, 0.7664], ["O", 0.479, 0.6073, 0.8409], ["O", 0.7064, 0.2783, 0.9207], ["O", 0.375, 0.6872, 0.7224], ["O", 0.4057, 0.1497, 0.9591], ["O", 0.4122, 0.6382, 0.7774], ["Si", 0.7236, 0.1275, 0.7255], ["O", 0.1201, 0.3009, 0.725], ["O", 0.0959, 0.04, 0.6401], ["Si", 0.4145, 0.0886, 0.8178], ["O", 0.769, 0.0036, 0.7234], ["O", 0.0543, 0.5053, 0.718], ["O", 0.7607, 0.0291, 0.6567], ["O", 0.2536, 0.5396, 0.8694], ["Al", 0.2437, 0.5633, 0.7928], ["O", 0.7922, 0.1483, 0.9599], ["Si", 0.0975, 0.4247, 0.8787], ["O", 0.6616, 0.9815, 0.9155], ["Si", 0.3915, 0.7075, 0.6889], ["O", 0.618, 0.7703, 0.636], ["O", 0.2386, 0.869, 0.9589], ["O", 0.668, 0.3796, 0.6411], ["Si", 0.0215, 0.2912, 0.8038], ["O", 0.1097, 0.4307, 0.9139], ["O", 0.7087, 0.6096, 0.6566], ["Si", 0.1816, 0.8051, 0.6721], ["O", 0.2404, 0.9692, 0.6813], ["O", 0.173, 0.7768, 0.8591], ["O", 0.218, 0.9696, 0.9004], ["O", 0.2101, 0.4245, 0.6337], ["O", 0.4527, 0.4345, 0.6389], ["O", 0.3972, 0.4651, 0.7327], ["Si", 0.5868, 0.4525, 0.6592], ["O", 0.8118, 0.8432, 0.9133], ["Si", 0.8597, 0.9334, 0.7131], ["Si", 0.9367, 0.1224, 0.8516], ["O", 0.4313, 0.1708, 0.7894], ["O", 0.558, 0.5073, 0.8823], ["O", 0.7382, 0.7401, 0.8596], ["O", 0.9641, 0.7773, 0.8843], ["O", 0.5641, 0.0886, 0.8217], ["O", 0.9786, 0.283, 0.771], ["O", 0.3903, 0.8799, 0.9169], ["O", 0.5204, 0.0024, 0.6409], ["O", 0.5261, 0.3121, 0.7391], ["Si", 0.2247, 0.0254, 0.65], ["O", 0.9589, 0.5423, 0.635], ["O", 0.643, 0.1104, 0.6939], ["O", 0.3207, 0.2796, 0.8955], ["O", 0.3641, 0.146, 0.6355], ["O", 0.3783, 0.1411, 0.8476], ["O", 0.2754, 0.7333, 0.673], ["Si", 0.1527, 0.7057, 0.9465], ["O", 0.7063, 0.381, 0.7857], ["O", 0.11, 0.7013, 0.9142], ["O", 0.6342, 0.5118, 0.8257], ["O", 0.6666, 0.3115, 0.9663], ["O", 0.0387, 0.7063, 0.6878], ["O", 0.902, 0.6123, 0.7348], ["Al", 0.3399, 0.1419, 0.8824], ["Si", 0.6631, 0.9907, 0.9487], ["Si", 0.5526, 0.2664, 0.9357], ["O", 0.9885, 0.4734, 0.869], ["Si", 0.8328, 0.4233, 0.6534], ["O", 0.2429, 0.6208, 0.9549], ["Si", 0.8089, 0.6757, 0.7476], ["Si", 0.7521, 0.5186, 0.8034]]}, "definitions": "The barrier for holes is the channel's valence edge less the insulator's, and that for electrons is the insulator's conduction edge less the channel's. By our own rule, the glass's valence edge passes over one filled level for every 20 anions, which in oxides usually puts it 0.2 to 0.7 eV under the highest, and with nitrogen can put it further. Its conduction edge passes over up to as many empty levels that are spread over fewer than ten atoms.", "notes_on_the_results": {"known_limit": "Against 12 measured cases on GaN and SiC, ten of this method's conduction edges were within about 0.8 eV, as often high as low. MgO's was about 3 eV too low, and that of an oxide of Al and Ti 1.5 eV too high. So a change in the barrier for electrons between insulators was no better than predicting none. "}, "run_times": ["r²SCAN and HSE06 on the channel's crystal (4 atoms): 11 s on 16 vCPUs (Intel Xeon).", "melt, quench and vibrations of the glass with PET-MAD, 6 runs (118 atoms): 2,426 to 2,746 s each on 4 vCPUs (AMD EPYC).", "r²SCAN relaxation of the glass in the DFT code, 6 runs (118 atoms): 82 to 181 s each on 16 vCPUs (AMD EPYC, Intel Xeon).", "levels of the glass in the DFT code, once with HSE06 and twice with dielectric-dependent PBE0, 6 runs (118 atoms): 219 to 574 s each on 16 vCPUs (AMD EPYC, Intel Xeon).", "melt and quench of the insulator on the channel with PET-MAD, 10 runs (298 atoms): 605 to 1,744 s each on 16 vCPUs (AMD EPYC, Intel Xeon).", "r²SCAN relaxation of the stack in the DFT code, 10 runs (388 atoms): 229 to 1,072 s each on 16 vCPUs (AMD EPYC, Intel Xeon)."]}